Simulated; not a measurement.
{"material": "amorphous Si₆₂Ca₃₈ oxide", "nominal_atomic_percent": {"Ca": 14.5, "O": 61.83, "Si": 23.66}, "how_its_cells_were_made": "The learned potential PET-MAD-S 1.6 cooled 6 melts of about 101 atoms (starting temperature 3200 to 4200 K) at 71 to 92 K/ps, with its pressure corrected to DFT's, to 45% of their starting temperature, and then to 300 K in a few ps. VASP, in r²SCAN+rVV10 without spin, then relaxed each glass's atoms and volume at 0 K. Springs kept the hot anions from pairing. So fast a quench leaves more disorder than a real glass has, and the composition may really crystallise or unmix.", "cell": "Number 4 of 6. One cell's values scatter about the glass's.", "atoms_in_the_cell": {"Ca": 15, "O": 63, "Si": 24}, "structure": {"method": "A learned potential's quench, last relaxed in r²SCAN+rVV10 by our DFT code.", "cubic_cell_side_angstrom": 11.192, "positions_angstrom": {"Ca": [[2.78, 3.93, 2.03], [9.62, 4.38, 3.06], [9.61, 3.7, 6.6], [4.7, 0.81, 6.85], [4.39, 8.98, 7.32], [9.66, 10.09, 10.63], [8.36, 7.4, 8.83], [3.22, 1.9, 10.32], [7.85, 0.43, 5.53], [9.86, 2.4, 9.8], [11.16, 5.19, 10.97], [1.27, 8.13, 8.91], [3.14, 1.64, 4.11], [6.04, 3.36, 4.81], [4.98, 6.61, 10.17]], "O": [[9.18, 4.24, 0.02], [10.91, 4.34, 4.92], [6.28, 10.3, 7.09], [5.31, 9.9, 2.4], [0.21, 10.87, 6.69], [2.64, 6.28, 2.03], [1.68, 10.22, 2.11], [2.18, 1.77, 2.02], [2.17, 9.07, 7.04], [6.14, 1.54, 0.98], [5.93, 7.25, 8.17], [0.26, 5.34, 2.05], [1.1, 9.71, 4.64], [6.88, 8.17, 0.9], [3.6, 8.58, 9.53], [1.45, 5.76, 9.22], [6.77, 2.07, 6.53], [7.04, 7.1, 4.98], [4.04, 11.15, 8.85], [1.7, 4.85, 6.65], [7.75, 10.61, 1.47], [7.03, 0.87, 8.85], [2.76, 0.17, 5.83], [4.57, 6.87, 5.99], [7.41, 9.99, 3.96], [4.31, 3.43, 0.35], [8.28, 6.03, 1.63], [0.38, 0.5, 0.52], [3.05, 8.48, 3.36], [10.76, 2.15, 2.46], [6.78, 4.02, 1.24], [0.72, 9.18, 10.93], [0.6, 7.92, 2.7], [2.23, 3.67, 4.23], [2.81, 10.82, 11.03], [7.04, 5.82, 10.44], [6.38, 5.11, 6.47], [10.4, 8.96, 8.4], [9.31, 7.67, 10.99], [2.68, 3.38, 8.55], [11.16, 3.74, 8.39], [0.86, 3.07, 0.21], [4.4, 7.9, 1.05], [5.28, 10.0, 10.95], [9.74, 10.91, 3.2], [10.48, 0.34, 9.08], [8.99, 8.49, 2.35], [5.43, 0.48, 4.5], [4.18, 3.06, 6.26], [8.74, 1.18, 0.02], [8.81, 6.09, 6.85], [8.16, 3.23, 8.44], [8.06, 4.61, 4.69], [8.79, 10.75, 7.28], [5.2, 9.02, 4.85], [1.49, 6.16, 4.38], [5.3, 2.79, 8.58], [4.88, 3.07, 2.86], [9.47, 1.85, 4.83], [8.19, 1.74, 2.6], [4.36, 5.2, 8.08], [7.72, 9.51, 9.36], [4.99, 6.77, 3.35]], "Si": [[7.75, 5.79, 5.73], [1.37, 4.48, 8.21], [1.55, 9.12, 3.25], [10.35, 10.49, 7.87], [7.8, 4.97, 0.38], [6.9, 2.33, 8.14], [5.59, 9.1, 1.03], [0.75, 1.89, 1.31], [1.13, 6.41, 2.84], [1.38, 10.38, 0.52], [5.76, 10.24, 3.91], [3.77, 7.38, 2.45], [7.69, 1.07, 1.15], [7.39, 10.58, 8.24], [8.41, 7.57, 1.1], [9.63, 1.37, 3.33], [3.91, 10.08, 10.03], [4.12, 3.6, 7.75], [1.61, 10.26, 6.11], [5.37, 6.11, 7.22], [5.49, 7.43, 4.75], [8.51, 9.96, 2.75], [1.28, 4.66, 5.07], [5.51, 3.02, 1.36]]}}, "density": {"method": "The volume that VASP's r²SCAN+rVV10 gave after the learned potential's quench.", "known_error": "It was 4% from the measured density (root mean square) in 45 oxide glasses and dense films.", "g_per_cm3": 2.7}, "thermal_conductivity": {"method": "Calculated by the harmonic theory of Allen and Feldman, in r²SCAN+rVV10 without spin, by our plane-wave PAW DFT code. That relaxed the cell's atoms again at its volume, to 0.003 eV/Å, and found its force constants by perturbation theory, at 500 eV and Γ. They were interpolated to 4×4×4 wavevectors, with the long-ranged forces of the Born charges. A mode's diffusivity sums its couplings to the others by the heat flux, and we gave that sum's delta function a Gaussian's standard deviation of 1.3 meV, which is four spacings of the lower half of the modes. The modes have Bose–Einstein statistics, and the structure is frozen at every temperature. Anharmonicity, the long free paths of sound waves, any electrons' heat and a film's interfaces are left out.", "known_error": "It usually reads low, and it failed its check on films. For about 55 bulk oxide glasses at room temperature, it gave a median 0.8 of the measured value, and 0.65 to 1.1 for eight in ten. About a quarter of those were measured as diffusivities, which we multiplied by our own heat capacities. For 19 oxide and nitride films the median was 0.8 too, but that range was 0.5 to 1.6, and it predicted the changes between one laboratory's films no better than assuming none. In–Zn and In–Ga–Zn oxides read 0.45 to 0.75, and no oxide of Hf or Zr could be checked. Other temperatures are nearly unchecked, and the cold values can be much lower still, as Si₃N₄'s was at 100 K.", "cautions": ["Some of these results are doubtful; see the notes after them."], "at_300_k_w_per_m_k": 0.835, "along_x_y_and_z_at_300_k_w_per_m_k": [0.841, 0.85, 0.816], "by_temperature_w_per_m_k": {"100 K": 0.473, "150 K": 0.626, "200 K": 0.723, "250 K": 0.788, "300 K": 0.835, "400 K": 0.899, "500 K": 0.938, "600 K": 0.963}, "notes_on_the_results": {"cautions": ["In this cell, some interpolated modes away from Γ are imaginary, and are left out."]}}, "dielectric_response": {"method": "Perturbation theory in r²SCAN+rVV10 by our DFT code, on a shifted 2×2×2 mesh, with the ions' part from the harmonic modes at Γ. One soft mode can dominate that part in a cell.", "known_error": "These weren't themselves checked against measurements. In 356 oxide cells both constants were a median 2% above those of a method in VASP, whose static constant erred by about 25% against measured oxides. That one was 1.6 to 1.8 times too high for five of nine films with much La or Zr, and only 0.4 to 0.6 of the four highest measured constants, those of Nb₂O₅, SrTa₂O₆, LaLuO₃ and a bismuth borate.", "electronic_dielectric_constant": 2.57, "static_dielectric_constant": 10.2, "mean_born_charges_e": {"Ca": 2.34, "O": -1.73, "Si": 3.07}}, "run_times": ["r²SCAN+rVV10 relaxation, perturbation theory with a field and Allen–Feldman sums in our DFT code (102 atoms): 501 s on 16 vCPUs (AMD EPYC)."]}